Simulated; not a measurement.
{"formula": "RhSb2", "space_group": "P2_1/c", "property": "lattice thermal conductivity", "of": {"temperature_K": 300}, "method": {"name": "the phonons' Boltzmann equation with three-phonon, four-phonon and isotope scattering but none by electrons, and wave-like tunnelling between branches, on forces from r²SCAN", "program": "The DFT code, phono3py 4.13 and FourPhonon 1.3, with our own scripts for the force constants", "known_error": "In our test of r²SCAN near 300 K on 44 crystals that are bonded in three dimensions, it lay typically 13% above single crystals' measured values and 50% above polycrystals', and one in ten was off by a factor of 2. None of those was a metal or a magnet, or held hydrogen."}, "notes": ["The conductivity is a mean over directions, for the perfect lattice as it is at 0 K, whether or not that survives to this temperature.", "The force constants were fitted to the forces in 118 randomly displaced supercells, without the long-range forces of Born charges, for which the crystal's gap in r²SCAN is too narrow.", "The strongest bonds set the cubic forces' share, which says little of a loosely held atom.", "The carriers' medians are weighted by the heat that each mode carries, and that of the free path needn't be the product of the other two. These medians follow whichever modes still carry the heat, so more scattering can raise them.", "Branches are counted from the lowest at each wavevector.", "The phonons' mesh has 729 wavevectors, and a listed mode's share of the heat is that of all its equivalent wavevectors together. The modes nearest Γ also stand for the longer waves that the mesh misses, so their shares, and those of the lowest frequencies, depend on the mesh.", "Tunnelling between branches is in the conductivity, and is left out of the shares of the heat and of the medians.", "The grains' walls are taken to scatter every phonon. The values by axis within one grain have the bulk crystal's tunnelling.", "As calculated, the crystal has no gap, or one of under 0.1 eV. Heat that electrons carry, which is most of a good metal's, is left out, and so is their scattering of phonons.", "An element's sites are numbered in the order in which the structure lists them.", "The heat capacity and the diffusivity too are the vibrations' alone.", "Wavevectors q are in the reciprocal axes of the conventional cell.", "The values leave out spin–orbit coupling."], "caution": "The crystal's structure or ground state is in some doubt; see the notes after the results.", "structure": {"cell": {"a": 6.661, "b": 6.606, "c": 6.738, "beta": 116.21}, "sites": [["Rh", "4e", 0.2288, -0.0001, 0.2133], ["Sb", "4e", 0.1552, 0.1378, 0.8252], ["Sb", "4e", 0.349, 0.6357, 0.1274]], "relaxed_in": "r²SCAN", "starting_structure": "a measured one from the Crystallography Open Database"}, "values": {"conductivity_W_per_m_K": 16, "conductivity_by_axis_W_per_m_K": {"a": 16, "b": 18, "c": 17}, "principal_conductivities_W_per_m_K": [12, 18, 18], "isotopically_pure_conductivity_W_per_m_K": 16, "conductivity_in_100_nm_grains_W_per_m_K": 8.3, "conductivity_by_axis_within_one_100_nm_grain_W_per_m_K": {"a": 7.9, "b": 9.7, "c": 8.6}, "frequency_below_which_heat_is_carried_in_100_nm_grains_cm-1": {"50%": 78, "90%": 156}, "percent_of_heat_by_the_lowest_three_branches_in_100_nm_grains": 49, "lattice_thermal_diffusivity_mm2_per_s": 9.0, "isochoric_heat_capacity_MJ_per_m3_K": 1.78, "heat_carriers": {"median_free_path_nm": 89, "median_speed_km_per_s": 2.3, "median_lifetime_ps": 34, "percent_of_heat_capacity_that_carries_half_the_heat": 2.2}, "frequency_below_which_heat_is_carried_cm-1": {"50%": 60, "90%": 143}, "percent_of_heat_by_frequency_cm-1": {"0 to 20": 7, "20 to 40": 22, "40 to 60": 21, "60 to 80": 19, "80 to 100": 10, "100 to 120": 7, "120 to 140": 4, "140 to 160": 6, "over 160": 5}, "percent_of_heat_by_branch": {"1": 27, "2": 21, "3": 19, "4": 4, "5": 5, "6": 3, "7 to 36": 22}, "modes_that_carry_the_most_heat": [{"branch": 3, "at": "q = (1/9, 0, −1/9)", "equivalent_wavevectors": 2, "frequency_cm-1": 31, "speed_km_per_s": 4.6, "lifetime_ps": 180, "percent_of_heat": 1.9}, {"branch": 3, "at": "q = (0, 0, 1/9)", "equivalent_wavevectors": 2, "frequency_cm-1": 30, "speed_km_per_s": 4.9, "lifetime_ps": 130, "percent_of_heat": 1.6}, {"branch": 1, "at": "q = (1/9, 0, 0)", "equivalent_wavevectors": 2, "frequency_cm-1": 13, "speed_km_per_s": 2.2, "lifetime_ps": 570, "percent_of_heat": 1.4}, {"branch": 3, "at": "q = (0, 1/9, 1/9)", "equivalent_wavevectors": 4, "frequency_cm-1": 40, "speed_km_per_s": 4.9, "lifetime_ps": 67, "percent_of_heat": 1.4}, {"branch": 1, "at": "q = (0, 1/9, 0)", "equivalent_wavevectors": 2, "frequency_cm-1": 13, "speed_km_per_s": 2.4, "lifetime_ps": 490, "percent_of_heat": 1.3}, {"branch": 3, "at": "q = (1/9, 1/9, 0)", "equivalent_wavevectors": 4, "frequency_cm-1": 40, "speed_km_per_s": 4.7, "lifetime_ps": 66, "percent_of_heat": 1.2}, {"branch": 3, "at": "q = (1/9, 0, 0)", "equivalent_wavevectors": 2, "frequency_cm-1": 30, "speed_km_per_s": 4.7, "lifetime_ps": 99, "percent_of_heat": 1.1}, {"branch": 1, "at": "q = (0, 0, 1/9)", "equivalent_wavevectors": 2, "frequency_cm-1": 14, "speed_km_per_s": 2.6, "lifetime_ps": 320, "percent_of_heat": 1.1}], "heat_capacity_weighted_anharmonic_linewidth_percent_of_frequency": 0.32, "cubic_forces_at_classical_thermal_displacements_percent_of_harmonic": 15, "four_phonon_percent_of_heat_carrying_phonons_scattering": 5, "tunnelling_percent_of_conductivity": 1}, "ground_state": {"method": "r²SCAN", "program": "dft", "energy_above_hull_meV_per_atom": 0, "magnetic_order": "none"}, "notes_on_the_results": {"notes": ["The direction of the lowest principal value lies 22° from the normal to b and c.", "The conductivity would be 6% higher without four-phonon scattering, and 2% lower in the relaxation-time approximation.", "Our own correction for the longest sound waves, which phono3py's mesh samples poorly, gives 9% of the conductivity.", "By the fitted force constants, the lowest optical mode at Γ is 67 cm⁻¹, with 85% of its kinetic energy on Sb (44% on Sb1 and 41% on Sb2) and 15% on Rh; and the lowest mode of the waves that double the cell, at q = (1/2, 0, 0), is 45 cm⁻¹, moving the atoms mostly along c, with 74% of its kinetic energy on Sb (41% on Sb1 and 33% on Sb2) and 26% on Rh.", "A separate calculation of its harmonic spectrum, by frozen waves, found no imaginary mode at its own wavevectors.", "The remaining notes are on the crystal's structure and ground state.", "In r²SCAN, a gap as narrow as this crystal's is often half the real one, or less."]}, "run_times": {"this_property": ["Drawing of randomly displaced supercells: 2 s on 4 vCPUs (AMD EPYC).", "r²SCAN single point, 122 runs: from 18 s (36 atoms, 3×3×3 k-mesh) to 1.9 min (60 atoms, 18 k-points) on 16 vCPUs (AMD EPYC), summing to 1.7 h.", "phono3py and FourPhonon, phonon Boltzmann transport with three-phonon scattering and randomly sampled four-phonon processes, after a fit of force constants to given forces (12 atoms, 729 three-phonon q-points): 6.3 min on 16 vCPUs (AMD EPYC).", "Together these used 28 vCPU-hours."]}}